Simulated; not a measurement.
{"series": "Substitutes for As, and its vacancy, at the 30° Shockley partial (B core) in BAs", "what_changes": "the defect", "about": "These values are gathered from the members' own records, and the series may have further members that aren't given here. A pair of members is compared in the methods that have both. The methods disagree on it if two put it in opposite orders, each by more than any stated margin, and it's otherwise too close to tell if one is within that margin. Signs are counted likewise. A percentage is null where the mean size is within the margin. Agreement between methods doesn't show that they're right.", "quantities": [{"quantity": "the binding energy at the best place found, with the Fermi level at mid-gap unless a note says otherwise, in eV (positive for attraction)", "methods_and_checks": ["Plane-wave PAW DFT, on periodic arrays of dislocations 1 to 4 nm apart. r²SCAN relaxed the structures, and the other methods are single points. This kind of calculation missed its small check against measurements. In Si, r²SCAN binds neutral O 44% and neutral B 90% more strongly than measured, and neutral Au 53% more weakly, though measurements average over sites. A weaker check of sites, mostly against images of nitride alloys, passed with 9 of 10: in eight cases in GaN, AlN and diamond (four from one experiment) r²SCAN puts the solute on the observed side of the core, as its size alone would, and in GaN it picks the dislocation that gathers more Al, but not the one that gathers more Mg. Binding energies in other hosts, and the charge levels, are unchecked."], "members": [{"member": "vacancy", "note": "Its charge is 0 at the core and −1 in the perfect crystal. In r²SCAN the clean cell would itself take up charge at that Fermi level, so the neutral line isn't the true reference there.", "r²SCAN": 0.67, "HSE06": 0.76, "dielectric-dependent r²SCAN hybrid": 0.74}, {"member": "B", "note": "Its charge is −2 at the core and −2 in the perfect crystal. In r²SCAN the clean cell would itself take up charge at that Fermi level, so the neutral line isn't the true reference there. Its record lists other doubts.", "r²SCAN": -0.05, "HSE06": -0.07, "dielectric-dependent r²SCAN hybrid": -0.07}, {"member": "C", "note": "Its charge is −1 at the core and −1 in the perfect crystal. In r²SCAN the clean cell would itself take up charge at that Fermi level, so the neutral line isn't the true reference there. Its record lists other doubts.", "r²SCAN": 0.4}, {"member": "N", "note": "In r²SCAN the clean cell would itself take up charge at that Fermi level, so the neutral line isn't the true reference there.", "r²SCAN": 0.73, "HSE06": 0.76, "dielectric-dependent r²SCAN hybrid": 0.75}, {"member": "O", "note": "In r²SCAN the clean cell would itself take up charge at that Fermi level, so the neutral line isn't the true reference there. Its record lists other doubts.", "r²SCAN": 1.51, "HSE06": 1.66, "dielectric-dependent r²SCAN hybrid": 1.62}, {"member": "Si", "note": "Its charge is −1 at the core and −1 in the perfect crystal. In r²SCAN the clean cell would itself take up charge at that Fermi level, so the neutral line isn't the true reference there. Its record lists other doubts.", "r²SCAN": -0.11, "HSE06": -0.12, "dielectric-dependent r²SCAN hybrid": -0.12}, {"member": "P", "note": "In r²SCAN the clean cell would itself take up charge at that Fermi level, so the neutral line isn't the true reference there.", "r²SCAN": 0.17, "HSE06": 0.17, "dielectric-dependent r²SCAN hybrid": 0.17}, {"member": "S", "note": "Its charge is +1 at the core and +1 in the perfect crystal. In r²SCAN the clean cell would itself take up charge at that Fermi level, so the neutral line isn't the true reference there. Its record lists other doubts.", "r²SCAN": 0.63, "HSE06": 0.65, "dielectric-dependent r²SCAN hybrid": 0.65}, {"member": "Ga", "note": "Its charge is 0 at the core and −1 in the perfect crystal. The guest has left its site and is bonded to As, as when it changes places with a neighbour, both at the core and in the perfect crystal. In r²SCAN the clean cell would itself take up charge at that Fermi level, so the neutral line isn't the true reference there.", "r²SCAN": 0.67, "HSE06": 0.84, "dielectric-dependent r²SCAN hybrid": 0.74}, {"member": "Ge", "note": "Its charge is −1 at the core and −1 in the perfect crystal. In r²SCAN the clean cell would itself take up charge at that Fermi level, so the neutral line isn't the true reference there. Its record lists other doubts.", "r²SCAN": -0.05, "HSE06": -0.04, "dielectric-dependent r²SCAN hybrid": -0.05}, {"member": "Se", "note": "Its charge is +1 at the core and +1 in the perfect crystal. In r²SCAN the clean cell would itself take up charge at that Fermi level, so the neutral line isn't the true reference there. Its record lists other doubts."}, {"member": "In", "note": "Its charge is 0 at the core and −1 in the perfect crystal. The guest has left its site and is bonded to As, as when it changes places with a neighbour, both at the core and in the perfect crystal. In r²SCAN the clean cell would itself take up charge at that Fermi level, so the neutral line isn't the true reference there.", "r²SCAN": 1.29, "HSE06": 1.46, "dielectric-dependent r²SCAN hybrid": 1.35}, {"member": "Sb", "note": "In r²SCAN the clean cell would itself take up charge at that Fermi level, so the neutral line isn't the true reference there.", "r²SCAN": 0.42, "HSE06": 0.42, "dielectric-dependent r²SCAN hybrid": 0.43}, {"member": "Te", "note": "Its charge is +1 at the core and +1 in the perfect crystal. In r²SCAN the clean cell would itself take up charge at that Fermi level, so the neutral line isn't the true reference there. Its record lists other doubts.", "r²SCAN": 0.82, "HSE06": 0.8, "dielectric-dependent r²SCAN hybrid": 0.83}, {"member": "Bi", "note": "In r²SCAN the clean cell would itself take up charge at that Fermi level, so the neutral line isn't the true reference there.", "r²SCAN": 0.65, "HSE06": 0.62, "dielectric-dependent r²SCAN hybrid": 0.64}]}]}